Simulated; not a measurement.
{"step": "AlH(Me-amd)* → AlH* + Me-amd*", "abbreviations": {"Me-amd": "N,N'-dimethylacetamidinate, C4H9N2"}, "face": "Ru(0001)", "about": "Part of a network of reactions for the thermal atomic layer deposition of Ru on itself. The slab was cut from the crystal at rev-vdW-DF2's lattice (a = 2.711, c = 4.276 Å), and is 6.4 Å thick, with its lowest 50% of atoms held. In rev-vdW-DF2's tests of this slab with Cl, CO and an adatom, a finer k-mesh than the energies' moved an energy of adsorption by up to 0.01 eV (0.5%), a wider cell (where the site was the same) by 0.01 eV (0.6%), and more held layers by 0.07 eV (3.3%), where the percentages are of those energies' mean size.", "method": "Plane-wave PAW DFT in our DFT code. rev-vdW-DF2 made the structures and vibrations, from starts that learned potentials proposed, and r²SCAN+rVV10, optB88-vdW and RPBE are single points on those structures. optB88-vdW is close kin to rev-vdW-DF2, so their agreement shows little, and RPBE has no dispersion, so it binds large fragments too weakly. A star marks what is adsorbed. Each fragment is alone in its cell on a clean face, where a film that grows is crowded and rough. Energies are electronic, with no zero-point energy unless they say so. The slab is Ru64, with its lowest 32 atoms held, in a cell of 1.02 nm² by 25 Å, with a dipole correction. Its k-mesh is 2×2 shifted for structures and 3×3 shifted for energies, which are extrapolated from a Gaussian smearing of 0.2 eV. Each energy had a search for lower electronic states. rev-vdW-DF2's also tested for a magnet, and the other methods have spin only where it found one. Wavenumbers are with the slab held still, so by the reduced mass the stretch of a bond to one of its atoms is too low, by up to about half where that atom is much the lighter. Reactants and products are each at their lowest found, and apart, from runs that aren't among those timed here. Atoms count as bonded within 1.22 times the sum of their covalent radii plus 0.1 Å, and hollows of different stacking aren't told apart.", "search": "The learned potential PET-MAD began 32 scans, and refined the lowest, which it also tried at 24 other places. Another learned potential climbed from 32 copies of the lowest tops. DFT tried 2 of the lowest paths, and a lower one may exist. Moves between sites and conformers are taken to be faster than the step. One calculator jumped between all these structures, which is the likely cause of any warning on its trajectory's energy.", "known_errors": ["Against 15 barriers of small molecules on Ru, Rh, Ir and NiAl, derived from measurements (three are those of functionals that match molecular beams, one of them RPBE), the mean absolute error was 0.41 eV (46% of the mean size) in rev-vdW-DF2, 0.50 (55%) in r²SCAN+rVV10, 0.35 (39%) in optB88-vdW and 0.16 (18%) in RPBE. On average rev-vdW-DF2 put the 7 from the gas 0.56 eV (77%) too low, the 5 splittings on the surface 0.29 eV (31%) too low and the 3 recombinations 0.28 eV (22%) too high. In rev-vdW-DF2, 29 differences between them of over 0.2 eV (0.87 on average) were 58% off, and 86% had the right sign. So rev-vdW-DF2 missed our pass mark (0.2 eV and 25%, with differences under 50% off and 85% right in sign). RPBE met it. Trends between faces are barely tested. No measured case had a halogen, a precursor or a large ligand, or was on Mo or a silicide.", "In all 26 whole reactions that were checked against tabulated enthalpies (of metal halides, carbonyls and RuO₄), all four methods put the way from the gaseous precursor to the film too far uphill, by a mean 1.6 to 1.9 eV a molecule (47% to 57% of the mean size). Their spread doesn't show this error, and how it's shared among the steps is unknown.", "A random 162 steps were searched again on PET-MAD alone, about three times as hard and from another seed. In rev-vdW-DF2 its top was over 0.1 eV lower (about 14% of a typical barrier) in 24, and that much higher in 11. Only 10 of the lower ones were converged saddles that lead to the products, and those were at most 0.5 eV lower.", "As a test of the program alone, VASP made r²SCAN+rVV10 single points on the same structures for 1099 steps of smaller fragments without spin. Its barriers differed from our DFT code's by a mean 0.004 eV (0.6% of their mean size), and by at most 0.03."], "outcome": "The top is a saddle that was converged on DFT's forces, with a negative curvature along its mode. DFT relaxations from its two sides gave the structures before and after it. Those could stop at 0.05 eV/Å, so either may be a shelf and no true minimum.", "top_above_the_reactants_eV": {"rev-vdW-DF2": 0.6, "r²SCAN+rVV10": 0.62, "optB88-vdW": 0.66, "RPBE": 1.61, "range": "1.01 eV, 116% of their mean size (0.06 eV without RPBE)"}, "reaction_energy_eV": {"rev-vdW-DF2": 0.28, "r²SCAN+rVV10": 0.24, "optB88-vdW": 0.41, "RPBE": 1.27, "range": "1.03 eV, 187% of their mean size (0.17 eV without RPBE)", "signs": "agree"}, "rates": {"about": "By transition-state theory, at kT/h over the highest in free energy of the top and the two sides, with no tunnelling, diffusion or count of equivalent paths. Where two fragments meet, a constant is per site, and is to be multiplied by both coverages. The adsorbate's atoms vibrate harmonically on a rigid slab, with imaginary modes and those under 50 cm⁻¹ raised to that, which understates the entropy of what is loosely bound.", "°C": [200, 300, 400], "forward": {"rev-vdW-DF2_zero_point_change_to_the_top_eV": -0.03, "rev-vdW-DF2_prefactor_over_the_top_at_300_°C_per_s": "3.0e+10", "log10_rate_constant_per_s": {"rev-vdW-DF2": [4.5, 5.5, 6.2], "r²SCAN+rVV10": [4.2, 5.3, 6.0], "optB88-vdW": [3.8, 4.9, 5.7], "RPBE": [-6.3, -3.4, -1.4], "range": [10.8, 8.9, 7.6], "range_without_RPBE": [0.7, 0.6, 0.5]}}, "backward": {"rev-vdW-DF2_zero_point_change_to_the_top_eV": 0.0, "rev-vdW-DF2_prefactor_over_the_top_at_300_°C_per_s": "1.8e+12", "log10_rate_constant_per_s": {"rev-vdW-DF2": [8.9, 9.5, 9.9], "r²SCAN+rVV10": [8.2, 8.9, 9.4], "optB88-vdW": [9.6, 10.0, 10.4], "RPBE": [8.6, 9.3, 9.7], "range": [1.4, 1.1, 1.0], "range_without_RPBE": [1.4, 1.1, 1.0]}}}, "in_rev-vdW-DF2": {"apart": {"AlH(Me-amd)*": "Al to 3 Ru; H to 1 Ru", "AlH*": "Al to 3 Ru; H to 1 Ru", "Me-amd*": "N to 2 Ru; N to 1 Ru"}, "along_the_path": {"before": {"eV_against_the_top_on_the_structures_mesh": -0.27, "parting_Al1–N12_Å": 1.97, "bonded": "Al to 3 Ru; N to 2 Ru; C to 1 Ru; N to 1 Ru"}, "top": {"eV_against_the_top_on_the_structures_mesh": 0.0, "parting_Al1–N12_Å": 2.46, "bonded": "Al to 3 Ru; N to 2 Ru; N to 1 Ru"}, "after": {"eV_against_the_top_on_the_structures_mesh": -0.21, "parting_Al1–N12_Å": 3.36, "bonded": "Al to 3 Ru; N to 2 Ru; N to 1 Ru"}}, "at_the_top": {"bonds_to_the_slab_Å": {"Al1–Ru(s)": [2.42, 2.55, 2.89], "N6–Ru(s)": [2.21, 2.23], "N12–Ru(s)": [2.15]}, "own_bonds_Å": {"C2–N6": 1.48, "N6–C7": 1.38, "C7–C8": 1.5, "Al1–N12": 2.46, "C7–N12": 1.34, "N12–C13": 1.46, "Al1–H17": 1.6}, "bader_charge_e": 0.59, "bader_charges_e": {"Al1": 1.78, "C2": 0.29, "N6": -1.07, "C7": 0.9, "C8": 0.02, "N12": -1.18, "C13": 0.31}, "work_function_eV": {"clean": 5.3, "with_it": 3.91}, "d_band_centre_of_the_bonded_atoms_when_clean_eV": -1.46, "largest_move_of_a_slab_atom_Å": 0.13, "wavenumbers_cm-1": "140i 66 72 100 133 148 172 208 233 238 250 281 320 331 336 400 432 483 521 542 587 781 928 990 1010 1067 1076 1094 1113 1120 1301 1345 1361 1364 1393 1401 1415 1431 1446 1451 1463 1803 2741 2887 2920 2937 2956 2983 2995 3021 3064", "structure_Å": "Al1 0.00 0.00 2.04; C2 3.52 -0.90 2.64; H3 3.15 -0.43 3.57; H4 4.00 -0.07 2.07; H5 4.30 -1.65 2.87; N6 2.40 -1.47 1.86; C7 1.59 -2.32 2.57; C8 2.09 -3.01 3.81; H9 3.17 -3.15 3.78; H10 1.61 -3.99 3.92; H11 1.84 -2.40 4.70; N12 0.32 -2.43 2.17; C13 -0.62 -3.19 3.00; H14 -1.64 -2.96 2.65; H15 -0.47 -4.28 2.90; H16 -0.54 -2.90 4.07; H17 0.20 0.16 3.62; Ru(s) -1.24 -0.30 -0.02; Ru(s) 0.20 2.07 0.03; Ru(s) 1.62 -0.34 0.11; Ru(s) 2.91 -2.63 0.05; Ru(s) 0.16 -2.64 0.04"}}, "run_times": ["a search for a fragment's poses with the learned potential PET-MAD (81 atoms): 1,032 s on 16 vCPUs (Intel Xeon).", "a search for a step's saddles with the learned potential PET-MAD (81 atoms): 2,494 s on 16 vCPUs (Intel Xeon).", "rev-vdW-DF2 search for a saddle and its ends in our DFT code, with the learned potential PET-MAD choosing the steps, 2 runs (81 atoms): 685 to 1,668 s each on 16 vCPUs (Intel Xeon).", "rev-vdW-DF2 relaxation of a slab in our DFT code (64 atoms): 29 s on 16 vCPUs (AMD EPYC).", "rev-vdW-DF2 single point on a slab in our DFT code, with a search for lower electronic states, 3 runs (64 to 81 atoms): 18 to 863 s each on 16 vCPUs (AMD EPYC, Intel Xeon).", "r²SCAN+rVV10 single point on a slab in our DFT code, with a search for lower electronic states, 2 runs (64 to 81 atoms): 115 to 164 s each on 16 vCPUs (AMD EPYC).", "optB88-vdW single point on a slab in our DFT code, with a search for lower electronic states, 2 runs (64 to 81 atoms): 35 to 178 s each on 16 vCPUs (AMD EPYC, Intel Xeon).", "RPBE single point on a slab in our DFT code, with a search for lower electronic states, 2 runs (64 to 81 atoms): 31 to 57 s each on 16 vCPUs (AMD EPYC).", "searches for saddles and their ends with a learned potential, and not DFT (81 atoms): 16 s on one shared H100.", "rev-vdW-DF2 force constants of an adsorbate by finite differences in our DFT code, 3 runs (81 atoms): 428 to 2,626 s each on 16 vCPUs (AMD EPYC, Intel Xeon)."]}